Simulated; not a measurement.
{"formula": "CsAsF6", "space_group": "R-3", "property": "relaxed structure and formation energy", "method": {"name": "r²SCAN", "program": "dft", "known_error": "On oxides and halides in our tests, it missed measured formation enthalpies by 0.07 eV per atom and volumes by 1% on average. Its competing phases and elements may have used one too. Put on one zero, their energies agreed within 0.13 meV per atom in nine of ten, but about one magnetic run in fifty ended in another state."}, "notes": ["A learned potential took the relaxation's first steps, and DFT finished it. No distortion of lower symmetry was looked for, except any that an order of spins or orbitals brings, so the crystal may be unstable against one.", "The hull is built from a list of measured and predicted phases of these elements, in the same method. Most of those were relaxed by a learned potential and then loosely by DFT, which in a few left the potential's cell as it was.", "The formation energy is relative to bcc Cs, black As (not its usual form) and F₂ molecules.", "The gap of a halide in r²SCAN is typically 25 to 35% too narrow, by our tests."], "structure": {"cell": {"a": 7.707, "c": 7.913}, "sites": [["Cs", "3a", 0, 0, 0], ["As", "3b", 0, 0, 0.5], ["F", "18f", 0.0512, 0.204, 0.6279]], "relaxed_in": "r²SCAN", "before_relaxation": {"source": "a calculated one from the Materials Project", "space_group": "R-3", "cell": {"a": 7.712, "c": 7.866}, "sites": [["Cs", "3a", 0, 0, 0], ["As", "3b", 0, 0, 0.5], ["F", "18f", 0.0605, 0.2068, 0.6291]]}}, "values": {"formation_energy_eV_per_atom": -2.666, "energy_above_hull_meV_per_atom": 0, "cohesive_energy_eV_per_atom": 3.77, "band_gap_eV": 6.78, "gap_is_direct": false, "least_direct_gap_eV": 6.8, "density_g_per_cm3": 3.94, "volume_Å3_per_atom": 16.96, "magnetic_order": "none", "dimensions_of_bonding": 3, "is_polar": false, "nearest_neighbours_Å": {"As–F": 1.74, "Cs–F": 3.13}, "neighbours": {"Cs": "12 F (6 at 3.13 and 6 at 3.27 Å)", "As": "6 F at 1.74 Å [AsF₆ octahedron]", "F": "1 As at 1.74 Å and 2 Cs at 3.13 and 3.27 Å"}, "lowest_mixture_of_other_formulas": [{"formula": "AsF5", "space_group": "P6_3/mmc", "share_of_atoms": 0.75, "formation_energy_eV_per_atom": -2.216, "structure_is_from": "the Materials Project"}, {"formula": "CsF", "space_group": "Fm-3m", "share_of_atoms": 0.25, "formation_energy_eV_per_atom": -2.856, "structure_is_from": "the Materials Project"}], "energy_above_that_mixture_meV_per_atom": -290}, "notes_on_the_results": {"notes": ["Another structure of this formula, one built by analogy with a form of CsPF₆, in space group R-3m, lies 6 meV per atom above the crystal.", "The relaxed crystal is itself among the listed phases, one from the Materials Project, and the Materials Project or the COD lists a sample in its space group.", "No moments survive from a start with parallel spins.", "The band gap is indirect, from the zone-boundary point k = (0.5, 0, 0.5) to Γ. The least direct gap lies at Γ. Here k is in the reciprocal axes of the conventional cell."]}, "run_times": {"relaxation_and_ground_state": ["r²SCAN single point, 2 runs (8 atoms): 5 s (81 k-points, spin-polarised) and 8 s (275 k-points) on 4 vCPUs (AMD EPYC).", "r²SCAN relaxation (8 atoms, 81 k-points, 6 steps): 10 s on 4 vCPUs (AMD EPYC).", "r²SCAN single point with band energies, 2 runs (8 atoms, 81 k-points): 4 s (bands at 25 k-points) and 9 s (bands at 79 k-points) on 4 vCPUs (AMD EPYC).", "Together these used 2.4 vCPU-minutes."]}}